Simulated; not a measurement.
{"formula": "Zr6PdBi2", "space_group": "P-62m", "property": "surface energy and work function", "of": {"face": "(1 1 -2 0)", "terminations": ["Zr, with 2 Zr at 0.37 Å beneath it as cut", "2 Zr, with PdBi2 at 0.98 Å beneath it as cut"]}, "method": {"name": "r²SCAN on a slab", "program": "dft", "known_error": "In our r²SCAN tests, work functions were 0.2 eV too low on average and up to 0.7 (37 faces of 16 crystals), and five elements' mean surface energies within 21% of measurement; compounds' are untested."}, "notes": ["The surface stress is rough: in our test on one face of a metal, it went from 0.8 to 1.9 N/m with the mesh and the thickness.", "The cut breaks 19.4 Zr–Zr (3.35 to 3.37 Å), 15.6 Zr–Bi (3.06 Å) and 1.9 Zr–Pd (3.19 Å) bonds per nm², for the two new faces together.", "The slab's two sides differ, so its energy and stress are their means, and any pair of numbers is in the order of the terminations.", "The slab is bare and stoichiometric. A learned potential (PET-OMat) chose its cut and starting positions, from which r²SCAN relaxed it, with its middle held. A reconstruction may have been missed, and no other thickness was tried.", "The values leave out spin–orbit coupling."], "structure": {"cell": {"a": 7.961, "c": 3.73}, "sites": [["Zr", "3f", 0.4007, 0, 0], ["Zr", "3g", 0.7534, 0, 0.5], ["Pd", "1a", 0, 0, 0], ["Bi", "2d", "1/3", "2/3", 0.5]], "relaxed_in": "r²SCAN", "starting_structure": "a calculated one, made by putting other elements into a structure from the Materials Project or the Crystallography Open Database and relaxing it with the learned potential PET-OMat", "slab": {"atoms": 27, "thickness_A": 11.9, "surface_cell": {"a": 3.73, "b": 13.79, "gamma": 90.0}}}, "values": {"mean_surface_energy_J_per_m2": 1.46, "work_function_eV": [3.77, 3.27], "mean_tensile_surface_stress_averaged_over_directions_N_per_m": 0.5, "outer_atoms_move_out_from_slab_middle_A": [{"Zr": -0.02}, {"Zr": -0.22}]}, "ground_state": {"method": "r²SCAN", "program": "dft", "energy_above_hull_meV_per_atom": 0, "magnetic_order": "none"}, "run_times": {"this_property": ["The learned potential PET-OMat, first guess at the structure, which DFT may not use (9 atoms): 11 s on 4 vCPUs (AMD EPYC).", "The learned potential PET-OMat, screening and relaxations of candidate slabs, 3 runs (at most 112 atoms): from 37 s (1 face) to 5.0 min (9 faces) on 16 vCPUs, summing to 6.4 min.", "r²SCAN relaxation in a fixed cell, 3 runs (cell with vacuum): from 22 s (18 atoms, 50 k-points, 5 steps) to 61 s (27 atoms, 25 k-points, 6 steps) on 16 vCPUs, summing to 1.9 min.", "r²SCAN single point, 3 runs (cell with vacuum): from 24 s (27 atoms, 49 k-points) to 95 s (27 atoms, 60 k-points) on 16 vCPUs, summing to 2.5 min.", "r²SCAN single point, 3 runs (9 atoms): from 66 s (882 k-points) to 3.8 min (1,050 k-points) on 4 vCPUs (Intel Xeon), summing to 7.3 min.", "Together these used 3.4 vCPU-hours.", "These runs were for 3 cuts of its faces together."]}}